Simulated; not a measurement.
{"formula": "MnCoZn", "space_group": "I4mm", "property": "plasma frequency and Fermi velocity", "method": {"name": "r²SCAN", "program": "The DFT code and BoltzTraP2 26.3.1", "known_error": "In our tests on 28 metals, its plasma frequencies missed the measured ones by 13% in the median and were mostly too high, most of all in the magnets Fe and FeSn, at 1.7 and 2.6 times the measured."}, "notes": ["BoltzTraP2 interpolated the bands from 525 irreducible k-points. The sums over the Fermi surface are at 300 K, without spin–orbit coupling. The plasma frequency is Drude's, unscreened. All electrons are taken to have one mean free path λ, which isn't calculated. Correlations that make electrons heavier are left out.", "These are the figures of the magnetic order that is given, and can change much with that order.", "The remaining notes are on the crystal's structure and ground state.", "r²SCAN puts the magnetic metals Cr, Fe and Co too low in energy beside many of their compounds, so one that has been made can seem unstable, most of all where that element is among its competing phases.", "r²SCAN can give a metal moments that are too large, or that the real one lacks, and can choose the wrong order.", "r²SCAN's large moments on Mn made several metals' volumes over 5% too large in our tests."], "caution": "The crystal's structure or ground state is in some doubt; see the notes after the results.", "structure": {"cell": {"a": 2.955, "c": 8.606}, "sites": [["Mn", "2a", 0, 0, 0], ["Co", "2a", 0, 0, 0.3455], ["Zn", "2a", 0, 0, 0.6846]], "relaxed_in": "r²SCAN", "starting_structure": "a calculated one from the Alexandria database"}, "values": {"plasma_frequency_eV": 5.43, "rms_fermi_velocity_1e5_m_per_s": 5.65, "resistivity_times_mean_free_path_1e-16_ohm_m2": 11.3, "lowest_plasma_frequency_eV": 5.38, "highest_plasma_frequency_eV": 5.51, "resistivity_times_mean_free_path_along_best_axis_1e-16_ohm_m2": 10.4, "resistivity_times_mean_free_path_along_worst_axis_1e-16_ohm_m2": 13.9, "spin_polarisation_of_current_percent": 80}, "ground_state": {"method": "r²SCAN", "program": "dft", "energy_above_hull_meV_per_atom": 45, "magnetic_order": "ferromagnetic", "kind_of_order_is_decided_in_this_method": false}, "notes_on_the_results": {"notes": ["The plasma frequency is 5.38 eV in the ab plane and 5.51 along c, with a root mean square of 5.43.", "The resistivity times λ is 10.4 × 10⁻¹⁶ Ω m² in the ab plane and 13.9 along c, with a harmonic mean of 11.3.", "The mean plasma frequency is 5.15 eV for the majority spin and 1.72 eV for the minority spin, which add in squares. In these sums the two spins have 0.18 and 0.26 states per eV and atom, with root-mean-square velocities of 8.30 and 2.34 × 10⁵ m/s. With one relaxation time, the current's spin polarisation is 80%, in favour of the majority spin.", "The remaining notes are on the crystal's structure and ground state.", "The magnetic order is undecided, since the lowest states are too close to rank with confidence."]}, "run_times": {"this_property": ["r²SCAN single point with band energies, 2 runs (3 atoms, 6,272 k-points, spin-polarised): 45 s (bands at 180 k-points) and 50 s (bands at 320 k-points) on 4 vCPUs (AMD EPYC).", "r²SCAN single point with band energies (3 atoms, 6,272 k-points, bands at 525 k-points, spin-polarised): 19 s on 16 vCPUs (AMD EPYC).", "BoltzTraP2, band interpolation and Boltzmann transport, 2 runs (3 atoms, 5 bands): 10 s (525 irreducible k-points) and 11 s (180 irreducible k-points) on 4 vCPUs (AMD EPYC).", "Together these used 13 vCPU-minutes."]}}